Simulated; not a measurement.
{"formula": "TbErNCl3", "space_group": "C2/m", "property": "relaxed structure and formation energy", "method": {"name": "r²SCAN+rVV10", "program": "our DFT code"}, "notes": ["A learned potential took the relaxation's first steps, and DFT finished it. No distortion of lower symmetry was looked for, except any that an order of spins or orbitals brings, so the crystal may be unstable against one.", "The hull is built from a list of measured and predicted phases of these elements, in the same method. Most of those were relaxed by a learned potential and then loosely by DFT, which in a few left the potential's cell as it was.", "A label such as Cl1 counts that element's sites, in the structure's order.", "Our list of phases has no other structure of this formula, so none was compared.", "Tb and Er are calculated as trivalent, with their 4f electrons held in the core, so those moments and levels are left out. Their PAW files are pslibrary's, regenerated with an added f projector that was set by agreement with VASP.", "Holding 4f in the core leaves false steps in formation energy from one lanthanide to the next. The energy above the hull mostly cancels these steps. A frozen 4f shell overstates the lanthanides' contraction. In our r²SCAN tests against measured cells, insulators' volumes were typically 2% too large with Pr or Nd and 1 to 2% too small with Dy to Tm, against 0.5% too large with Y, La or Lu.", "The gap in r²SCAN+rVV10 is usually too narrow, but the 4f levels that are left out, above all Pr's and Tb's, can really lie inside a wide gap, and make the real one narrower still."], "values": {"formation_energy_eV_per_atom": -2.548, "energy_above_hull_meV_per_atom": 1, "band_gap_eV": 2.32, "gap_is_direct": false, "least_direct_gap_eV": 3.05, "density_g_per_cm3": 5.64, "volume_Å3_per_atom": 21.93, "magnetic_order_without_4f_moments": "none", "dimensions_of_bonding": 3, "is_polar": false, "nearest_neighbours_Å": {"Er–N": 2.2, "Tb–N": 2.29, "Er–Cl": 2.71, "Tb–Cl": 2.77}, "neighbours": {"Tb": "2 N at 2.29 Å (112° apart) and 5 Cl (2 at 2.77, 1 at 2.81 and 2 at 2.87 Å)", "Er": "2 N at 2.20 and 2.21 Å (83° apart) and 5 Cl (2 at 2.71, 2 at 2.73 and 1 at 3.21 Å)", "N": "2 Er at 2.20 and 2.21 Å and 2 Tb at 2.29 Å", "Cl1": "2 Er at 2.71 Å and 1 Tb at 2.77 Å", "Cl2": "3 Er (2 at 2.73 and 1 at 3.21 Å) and 1 Tb at 2.81 Å", "Cl3": "3 Tb (1 at 2.77 and 2 at 2.87 Å)"}, "shortest_distances_of_other_pairs_Å": {"Er–Er": 3.31, "Tb–Er": 3.67, "Tb–Tb": 3.8}, "lowest_mixture_of_other_formulas": [{"formula": "Er2NCl3", "space_group": "Pbcn", "share_of_atoms": 0.5, "formation_energy_eV_per_atom": -2.548, "structure_is_by_analogy": true}, {"formula": "Tb2NCl3", "space_group": "Pbcn", "share_of_atoms": 0.5, "formation_energy_eV_per_atom": -2.55, "structure_is_by_analogy": true}], "energy_above_that_mixture_meV_per_atom": 1}, "structure": {"cell": {"a": 15.341, "b": 3.8, "c": 10.318, "beta": 118.96}, "sites": [["Tb", "4i", 0.1366, 0, 0.2938], ["Er", "4i", 0.4114, 0, 0.0479], ["N", "4i", 0.425, 0, 0.8445], ["Cl", "4i", 0.0551, 0, 0.7461], ["Cl", "4i", 0.2265, 0, 0.1122], ["Cl", "4i", 0.3399, 0, 0.4836]], "relaxed_in": "r²SCAN+rVV10", "before_relaxation": {"source": "a calculated one from the Open Quantum Materials Database", "space_group": "C2/m", "cell": {"a": 16.49, "b": 3.822, "c": 10.795, "beta": 122.08}, "sites": [["Tb", "4i", 0.1378, 0, 0.2919], ["Er", "4i", 0.4177, 0, 0.0437], ["N", "4i", 0.4245, 0, 0.8446], ["Cl", "4i", 0.0462, 0, 0.7535], ["Cl", "4i", 0.2176, 0, 0.1118], ["Cl", "4i", 0.3343, 0, 0.4874]]}}, "notes_on_the_results": {"notes": ["Through its 2 N and 5 Cl, Tb shares edges with 4 Tb and 4 Er, and a corner with 1 Er. Through its 2 N and 5 Cl, Er shares edges with 4 Tb and 5 Er, and a corner with 1 Tb.", "The crystal's strongest bonds, judged by their lengths, formed layers before its relaxation, and now form a three-dimensional network. A bond that joins them, Er–Cl, has shortened from 3.74 to 3.21 Å.", "The formation energy is relative to hcp Tb (taken without spin, though weak 5d moments would lower that metal by about 20 meV per atom in r²SCAN with 4f frozen), hcp Er (taken without spin, though weak 5d moments would lower that metal by about 20 meV per atom in r²SCAN with 4f frozen), N₂ molecules and Cl₂ molecules.", "No moments survive from a start with parallel spins.", "The band gap is indirect, from the zone-boundary point k = (0.5, 0.5, 0) to the zone-boundary point k = (1, 0, 0). The least direct gap lies at the zone-boundary point k = (1, 0, 0). Here k is in the reciprocal axes of the conventional cell."], "on_the_method": {"known_error": "On compounds with a large volume per atom in our tests, it missed measured formation enthalpies by 0.06 eV per atom and volumes by 1.7% on average. Its competing phases and elements may have used any of our builds. Put on one zero, their energies agreed within 0.13 meV per atom in nine of ten, but about one magnetic run in fifty ended in another state."}}, "run_times": {"relaxation_and_ground_state": ["The learned potential PET-OMat, first guess at the structure, which DFT may not use (12 atoms): 7 s on 4 vCPUs (Intel Xeon).", "Our DFT code, r²SCAN+rVV10 single point (12 atoms, 40 k-points, spin-polarised): 18 s on 4 vCPUs (Intel Xeon).", "Our DFT code, r²SCAN+rVV10 single point (12 atoms, 160 k-points): 10 s on 16 vCPUs (Intel Xeon).", "Our DFT code, r²SCAN+rVV10 relaxation, 2 runs (12 atoms): 8 s (36 k-points, 2 steps) and 14 s (40 k-points, 8 steps) on 16 vCPUs (Intel Xeon).", "Our DFT code, r²SCAN+rVV10 single point with band energies, 2 runs (12 atoms, 36 k-points): 6 s (bands at 53 k-points) and 11 s (bands at 99 k-points) on 16 vCPUs (Intel Xeon).", "Our DFT code, r²SCAN+rVV10 single point with band energies (12 atoms, 36 k-points, bands at 15 k-points): 13 s on 4 vCPUs (Intel Xeon).", "Together these used 16 vCPU-minutes."]}}